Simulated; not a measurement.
{"formula": "Sc8CoNi2", "space_group": "C2/m", "property": "Bader charges", "method": {"name": "r²SCAN, with Bader's analysis of the density", "program": "our DFT code", "known_error": "In our tests on over 100 crystals, our DFT code's and VASP's mean charges of an element differed by 0.01 e in the median, and by about 0.3 e at most, in perchlorates, where our DFT code's match a calculation with all the electrons."}, "notes": ["Sites are numbered by element in the order of the structure's list, and are given only where an element's atoms differ by 0.05 e or more.", "A Bader charge is not an oxidation state: in a salt it's usually smaller, and in an alloy it also counts how the atoms share the space.", "Our own script averages the atoms' charges, and gives any maximum of the density on a bond between two like atoms of a non-metal or metalloid to those atoms.", "Electrons between the atoms, as in an electride, count as an atom's unless the density has a maximum there.", "The remaining notes are on the crystal's structure and ground state.", "r²SCAN puts the magnetic metals Cr, Fe and Co too low in energy beside many of their compounds, so one that has been made can seem unstable, most of all where that element is among its competing phases.", "r²SCAN can give a metal moments that are too large, or that the real one lacks, and can choose the wrong order."], "caution": "The crystal's structure or ground state is in some doubt; see the notes after the results.", "values": {"mean_charges_e": {"Sc": 1.2, "Co": -3.46, "Ni": -3.07}, "charges_of_unlike_sites_e": {"Sc1": 1.12, "Sc2": 1.27, "Sc3": 1.19, "Sc4": 1.22}, "mean_basin_volumes_Å3": {"Sc": 13.9, "Co": 36.9, "Ni": 32.6}}, "structure": {"cell": {"a": 15.629, "b": 4.671, "c": 6.19, "beta": 108.97}, "sites": [["Sc", "4i", 0.0968, 0, 0.4467], ["Sc", "4i", 0.1696, 0, 0.9714], ["Sc", "4i", 0.3036, 0, 0.6923], ["Sc", "4i", 0.4676, 0, 0.2068], ["Co", "2a", 0, 0, 0], ["Ni", "4i", 0.318, 0, 0.304]], "relaxed_in": "r²SCAN", "starting_structure": "a calculated one from the Alexandria database"}, "ground_state": {"method": "r²SCAN", "program": "our DFT code", "energy_above_hull_meV_per_atom": 3, "magnetic_order": "ferrimagnetic", "kind_of_order_is_decided_in_this_method": false}, "notes_on_the_results": {"notes": ["The remaining notes are on the crystal's structure and ground state.", "The magnetic order is undecided, since the lowest states are too close to rank with confidence."]}, "run_times": {"this_property": ["Our DFT code, r²SCAN single point with Bader charges (11 atoms, 480 k-points, spin-polarised): 88 s on 16 vCPUs (AMD EPYC)."]}}